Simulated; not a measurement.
{"formula": "AgCd2InSe4", "space_group": "I-42m", "property": "Seebeck coefficient against doping and temperature", "of": {"carriers": "holes"}, "method": {"name": "Boltzmann equation at a constant relaxation time, on r²SCAN's bands with spin–orbit coupling and without rVV10", "program": "The DFT code and BoltzTraP2 26.3.1", "known_error": "In our tests on 18 doped crystals with gaps under 1 eV in r²SCAN, it missed 76 measured coefficients by 24 μV/K in the median, and nine in ten by under 100."}, "notes": ["BoltzTraP2 interpolated the bands from 106 k-points that symmetry leaves distinct, and misses further points near the edges by about 1 meV.", "Each mass is that of one parabolic band with as many holes and the same conductivity or Seebeck coefficient. Those are of the holes alone, and count the undoped crystal's own among them.", "The values without an axis are for grains of all orientations side by side.", "While one sign of carrier conducts, the coefficient depends on how the relaxation time changes with energy, and not on its length. The second set of values has scattering in proportion to the density of states, which in doped crystals missed measurements by more, nearly always falling short, and sometimes had the wrong sign.", "Doping only moves the Fermi level in the static crystal's bands, which is crude at 10²¹ per cm³. Phonon drag and polarons are left out, and whether the crystal can be so doped or so heated isn't calculated.", "The remaining notes are on the crystal's structure and ground state.", "r²SCAN+rVV10 puts Cu's and Ag's filled d levels too high, so such a compound's gap is typically 0.6 to 1.1 eV too narrow, and can close."], "caution": "Some of these results are doubtful; see the notes after them.", "structure": {"cell": {"a": 6.115, "c": 11.978}, "sites": [["Ag", "2a", 0, 0, 0], ["Cd", "4d", 0, 0.5, 0.25], ["In", "2b", 0, 0, 0.5], ["Se", "8i", 0.2468, 0.2468, 0.3769]], "relaxed_in": "r²SCAN+rVV10", "starting_structure": "a calculated one from the Alexandria database"}, "values": {"net_doping_per_cm3": [1e+18, 1e+19, 1e+20, 1e+21], "seebeck_coefficient_microvolt_per_K": {"300 K": [468, 282, 140, 56], "600 K": [607, 419, 239, 107], "900 K": [22, 477, 306, 145]}, "seebeck_coefficient_with_scattering_by_density_of_states_microvolt_per_K": {"300 K": [345, 164, 61, 12], "600 K": [268, 293, 132, 34], "900 K": [-398, -67, 185, 61]}, "seebeck_coefficient_by_axis_microvolt_per_K": {"a": {"300 K": [494, 303, 144, 57], "600 K": [613, 425, 240, 106], "900 K": [16, 478, 306, 144]}, "c": {"300 K": [435, 253, 134, 56], "600 K": [596, 409, 236, 109], "900 K": [33, 475, 306, 147]}}, "conductivity_over_relaxation_time_1e18_per_ohm_m_s": {"300 K": [0.04, 0.38, 3.2, 25], "600 K": [0.031, 0.31, 2.9, 24], "900 K": [0.071, 0.27, 2.6, 22]}, "conductivity_over_relaxation_time_by_axis_1e18_per_ohm_m_s": {"a": {"300 K": [0.033, 0.33, 3.1, 24], "600 K": [0.029, 0.29, 2.8, 23], "900 K": [0.069, 0.26, 2.5, 21]}, "c": {"300 K": [0.053, 0.48, 3.4, 27], "600 K": [0.035, 0.34, 3.1, 25], "900 K": [0.075, 0.29, 2.7, 23]}}, "undoped_seebeck_coefficient_microvolt_per_K": {"600 K": -427, "900 K": -286}, "undoped_seebeck_coefficient_with_scattering_by_density_of_states_microvolt_per_K": {"600 K": -518, "900 K": -331}, "undoped_seebeck_coefficient_by_axis_microvolt_per_K": {"a": {"600 K": -432, "900 K": -288}, "c": {"600 K": -418, "900 K": -280}}, "undoped_conductivity_over_relaxation_time_1e18_per_ohm_m_s": {"600 K": 0.0076, "900 K": 0.11}, "undoped_conductivity_over_relaxation_time_by_axis_1e18_per_ohm_m_s": {"a": {"600 K": 0.0074, "900 K": 0.11}, "c": {"600 K": 0.0079, "900 K": 0.12}}, "undoped_carriers_of_each_sign_per_cm3": {"600 K": 2.6e+16, "900 K": 4.5e+17}, "fermi_level_below_the_valence_band_top_eV": {"300 K": [-0.07, 0.0, 0.08, 0.25], "600 K": [-0.22, -0.1, 0.04, 0.23], "900 K": [-0.39, -0.22, -0.03, 0.2]}, "conductivity_mass_in_electron_masses": {"300 K": [0.71, 0.74, 0.88, 1.1], "600 K": [0.91, 0.92, 0.97, 1.2], "900 K": [1.1, 1.1, 1.1, 1.3]}, "seebeck_mass_in_electron_masses": {"300 K": [0.82, 0.88, 1.2, 1.9], "600 K": [1.3, 1.3, 1.4, 2.0], "900 K": [1.6, 1.6, 1.7, 1.9]}, "highest_power_factor_over_relaxation_time_1e10_W_per_m_K2_s": {"300 K": 7.9, "600 K": 28, "900 K": 46}, "doping_at_that_power_factor_per_cm3": {"300 K": 1e+21, "600 K": 1e+21, "900 K": 1e+21}, "seebeck_coefficient_at_that_power_factor_microvolt_per_K": {"300 K": 56, "600 K": 107, "900 K": 145}, "with_a_coefficient_of_at_least_100_microvolt_per_K": {"highest_power_factor_over_relaxation_time_1e10_W_per_m_K2_s": {"300 K": 7.2}, "doping_at_that_power_factor_per_cm3": {"300 K": 2e+20}, "seebeck_coefficient_at_that_power_factor_microvolt_per_K": {"300 K": 101}}, "gap_of_these_bands_eV": 0.63}, "ground_state": {"method": "r²SCAN+rVV10", "program": "dft", "energy_above_hull_meV_per_atom": 1, "magnetic_order": "none"}, "notes_on_the_results": {"notes": ["The undoped crystal's own electrons and holes change the coefficient by 10 μV/K or more up to 10¹⁹ per cm³ at 900 K, and the second set's often at heavier doping and lower temperature too. Those values hang on the gap, and on giving electrons and holes the same relaxation time. r²SCAN usually makes a gap too narrow. HSE06 gives these bands a gap of 1.13 eV.", "The bands have a gap of 0.63 eV, against a gap of 0.69 eV without spin–orbit coupling.", "Within 0.3 eV of their top, the valence bands have maxima at Γ (one valley), at Γ (one valley, 0.08 eV lower) and at Γ (one valley, 0.30 eV lower).", "The undoped values hang on the gap, and the coefficient above all on the assumption that electrons and holes have the same relaxation time. At 600 K they hold only for a perfect crystal, since a real one's defects can outnumber so few carriers. At 300 K the gap is too wide for the sums to give them.", "The highest power factor is sought among the dopings of 10¹⁷ to 10²¹ per cm³ that give the coefficient the carriers' own sign, and leave the Fermi level within 0.5 eV of the gap. At 300, 600 and 900 K it is still rising at one of those limits. At 300 K its coefficient is under 100 μV/K in size, so the carriers' own conduction of heat would leave a poor thermoelectric."]}, "run_times": {"this_property": ["r²SCAN single point, 2 runs (8 atoms): 6 s (75 k-points) and 12 s (200 k-points) on 4 vCPUs (Intel Xeon 6975P-C).", "r²SCAN single point with band energies, 2 runs (8 atoms, 5×5×5 k-mesh): 9 s (bands at 3 k-points) and 14 s (bands at 70 k-points) on 4 vCPUs.", "r²SCAN+SOC single point with band energies, 4 runs (8 atoms, 75 k-points): from 16 s (bands at 16 k-points) to 31 s (bands at 56 k-points) on 16 vCPUs (AMD EPYC), summing to 86 s.", "BoltzTraP2, band interpolation and Boltzmann transport (8 atoms, 10 bands, 106 irreducible k-points): 7 s on 4 vCPUs (AMD EPYC).", "BoltzTraP2, band interpolation and search for valleys (8 atoms, 10 bands, 106 irreducible k-points): 8 s on 4 vCPUs (AMD EPYC).", "Together these used 27 vCPU-minutes."]}}